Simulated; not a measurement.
{"formula": "Nb2NiPd", "space_group": "P4/mmm", "property": "relaxed structure and formation energy", "method": {"name": "r²SCAN", "program": "dft", "known_error": "On alloys and other crystals with few anions or none in our tests, it missed measured formation enthalpies by 0.05 eV per atom and volumes by 1.5% on average. Its competing phases and elements may have used any of our builds. Put on one zero, their energies agreed within 0.13 meV per atom in nine of ten, but about one magnetic run in fifty ended in another state."}, "notes": ["A learned potential took the relaxation's first steps, and DFT finished it. No distortion of lower symmetry was looked for, except any that an order of spins or orbitals brings, so the crystal may be unstable against one.", "The hull is built from a list of measured and predicted phases of these elements, in the same method. Most of those were relaxed by a learned potential and then loosely by DFT, which in a few left the potential's cell as it was.", "In our tests the cohesive energies of 22 transition metals missed by 0.4 eV per atom on average, and a compound carries its elements' errors in proportion.", "The states at the Fermi level are averaged over about 0.1 eV.", "The formation energy is relative to bcc Nb, ferromagnetic fcc Ni and fcc Pd (ferromagnetic in r²SCAN, unlike the real metal; the moments lower that metal by about 10 meV per Pd atom).", "Our list of phases has no other structure of this formula, so none was compared."], "structure": {"cell": {"a": 3.886, "c": 4}, "sites": [["Nb", "2e", 0, 0.5, 0.5], ["Ni", "1a", 0, 0, 0], ["Pd", "1c", 0.5, 0.5, 0]], "relaxed_in": "r²SCAN", "before_relaxation": {"source": "a calculated one from the Alexandria database", "space_group": "P4/mmm", "cell": {"a": 3.931, "c": 4.021}, "sites": [["Nb", "2e", 0, 0.5, 0.5], ["Ni", "1a", 0, 0, 0], ["Pd", "1c", 0.5, 0.5, 0]]}}, "values": {"formation_energy_eV_per_atom": -0.195, "energy_above_hull_meV_per_atom": 88, "cohesive_energy_eV_per_atom": 5.6, "band_gap_eV": 0.0, "states_at_fermi_level_per_eV_per_atom": 0.81, "unenhanced_sommerfeld_coefficient_mJ_per_K2_per_mol_of_atoms": 1.91, "density_g_per_cm3": 9.65, "volume_Å3_per_atom": 15.1, "magnetic_order": "none", "dimensions_of_bonding": 3, "is_polar": false, "nearest_neighbours_Å": {"Nb–Nb": 2.75, "Ni–Pd": 2.75}, "neighbours": {"Nb": "4 Nb at 2.75 Å, 4 Ni at 2.79 Å and 4 Pd at 2.79 Å [cuboctahedron]", "Ni": "4 Pd at 2.75 Å and 8 Nb at 2.79 Å [cuboctahedron]", "Pd": "4 Ni at 2.75 Å and 8 Nb at 2.79 Å [cuboctahedron]"}, "shortest_distances_of_other_pairs_Å": {"Ni–Ni": 3.89, "Pd–Pd": 3.89}, "lowest_mixture_of_other_formulas": [{"formula": "NbPd2", "space_group": "Immm", "share_of_atoms": 0.375, "formation_energy_eV_per_atom": -0.436, "structure_is_from": "the Materials Project"}, {"formula": "Nb7Ni6", "space_group": "R-3m", "share_of_atoms": 0.325, "formation_energy_eV_per_atom": -0.21, "structure_is_from": "the Materials Project"}, {"formula": "Nb2Ni", "space_group": "I4/mcm", "share_of_atoms": 0.3, "formation_energy_eV_per_atom": -0.169, "structure_is_by_analogy": true}], "energy_above_that_mixture_meV_per_atom": 88}, "notes_on_the_results": {"notes": ["No lower state came from starting with parallel or opposed spins."]}, "run_times": {"relaxation_and_ground_state": ["The learned potential PET-OMat, first guess at the structure, which DFT may not use (4 atoms): 8 s on 4 vCPUs (AMD EPYC).", "r²SCAN single point, 11 runs: from 5 s (4 atoms, 588 k-points, light settings) to 26 s (8 atoms, 300 k-points, spin-polarised, light settings) on 4 vCPUs (Intel Xeon), summing to 2.4 min.", "r²SCAN relaxation (4 atoms, 588 k-points, 4 steps): 12 s on 4 vCPUs (Intel Xeon).", "r²SCAN relaxation (4 atoms, 3,528 k-points, 5 steps): 15 s on 16 vCPUs (Intel Xeon).", "r²SCAN single point with band energies (4 atoms, 686 k-points, bands at 307 k-points): 12 s on 4 vCPUs (Intel Xeon).", "Together these used 16 vCPU-minutes."]}}